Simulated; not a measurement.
{"series": "on α-quartz SiO₂(0001) with 9.7 geminal silanols per nm²: MMe₃ binds at O–H and loses Me as CH₄", "what_changes": "the central atom M", "about": "These values are gathered from the members' own records, and the series may have further members that aren't given here. A pair of members is compared in the methods that have both. The methods disagree on it if two put it in opposite orders, each by more than any stated margin, and it's otherwise too close to tell if one is within that margin. Signs are counted likewise. A percentage is null where the mean size is within the margin. Agreement between methods doesn't show that they're right.", "quantities": [{"quantity": "the barrier from the lowest earlier minimum on the surface to the saddle, in eV", "methods_and_checks": ["Plane-wave PAW DFT on slabs in the DFT code, with no zero-point terms. A learned potential proposed the structures, r²SCAN+rVV10 converged them, and any other method is a single point on those. This sort of step missed our check against measurements. Against 4 measured apparent activation energies, of silanes with silica's OH and of water with Al–CH₃, with zero-point terms added, r²SCAN+rVV10 was off by 0.27 eV on average (31% of their mean size), and too low in 2. On the same structures the error was 0.26 eV (30%) in HSE06-D3(BJ), 0.28 eV (33%) in rev-vdW-DF2, 0.48 eV (56%) in RPBE. Of 5 differences over 0.3 eV between those cases, r²SCAN+rVV10 had the right sign in 3, and was off by 0.45 eV (55%) on average. One reference was measured in supercritical CO₂, and one is our slope through two measured rates. No barrier of a metal precursor, or on a nitride, was checked. As a rough test of energies, one molecule's ligand exchanges in r²SCAN+rVV10 released this share of a whole cycle's measured heat, which includes the film's condensation: 72% for Al₂O₃. RPBE has no dispersion term, so can put a state that dispersion binds, as it does a large adsorbed molecule, far too high. The methods' agreement is therefore also counted without it. A value “on a cluster” is a hybrid's on the slab, corrected to the named method on a cluster that is cut from it, and so isn't independent of that hybrid's."], "members": [{"member": "Al (monomer)", "r²SCAN+rVV10": 0.6, "CCSD(T) on a cluster": 0.83, "HSE06-D3(BJ)": 0.62, "rev-vdW-DF2": 0.52, "RPBE": 0.37, "ωB97M-V": 0.8}, {"member": "In", "r²SCAN+rVV10": 0.53, "CCSD(T) on a cluster": 0.69, "HSE06-D3(BJ)": 0.57, "rev-vdW-DF2": 0.46, "RPBE": 0.45, "ωB97M-V": 0.68}], "agreement": {"margin": 0.03, "all methods but CCSD(T) on a cluster and RPBE": {"on_each_member's_sign": {"agree": 2, "disagree": 0}, "on_each_pair's_order": {"agree": 1, "disagree": 0}}, "all methods": {"on_each_member's_sign": {"agree": 2, "disagree": 0}, "on_each_pair's_order": {"agree": 0, "disagree": 1}}, "HSE06-D3(BJ) against r²SCAN+rVV10": {"on_each_member's_sign": {"agree": 2, "disagree": 0}, "on_each_pair's_order": {"agree": 1, "disagree": 0}, "mean_difference": 0.03, "mean_absolute_difference_as_percent_of_the_mean_size": 5.3, "mean_absolute_difference_in_changes_between_members_as_percent_of_their_mean_size": 28.6}, "rev-vdW-DF2 against r²SCAN+rVV10": {"on_each_member's_sign": {"agree": 2, "disagree": 0}, "on_each_pair's_order": {"agree": 1, "disagree": 0}, "mean_difference": -0.075, "mean_absolute_difference_as_percent_of_the_mean_size": 13.3, "mean_absolute_difference_in_changes_between_members_as_percent_of_their_mean_size": 14.3}, "ωB97M-V against r²SCAN+rVV10": {"on_each_member's_sign": {"agree": 2, "disagree": 0}, "on_each_pair's_order": {"agree": 1, "disagree": 0}, "mean_difference": 0.175, "mean_absolute_difference_as_percent_of_the_mean_size": 31.0, "mean_absolute_difference_in_changes_between_members_as_percent_of_their_mean_size": 71.4}, "CCSD(T) on a cluster against r²SCAN+rVV10": {"on_each_member's_sign": {"agree": 2, "disagree": 0}, "on_each_pair's_order": {"agree": 1, "disagree": 0}, "mean_difference": 0.195, "mean_absolute_difference_as_percent_of_the_mean_size": 34.5, "mean_absolute_difference_in_changes_between_members_as_percent_of_their_mean_size": 100.0}, "RPBE against r²SCAN+rVV10": {"on_each_member's_sign": {"agree": 2, "disagree": 0}, "on_each_pair's_order": {"agree": 0, "disagree": 1}, "mean_difference": -0.155, "mean_absolute_difference_as_percent_of_the_mean_size": 27.4, "mean_absolute_difference_in_changes_between_members_as_percent_of_their_mean_size": 214.3}}}, {"quantity": "the largest rise on the whole way from the reactants to the products, any desorption included, in eV", "methods_and_checks": ["Plane-wave PAW DFT on slabs in the DFT code, with no zero-point terms. A learned potential proposed the structures, r²SCAN+rVV10 converged them, and any other method is a single point on those. This sort of step missed our check against measurements. Against 4 measured apparent activation energies, of silanes with silica's OH and of water with Al–CH₃, with zero-point terms added, r²SCAN+rVV10 was off by 0.27 eV on average (31% of their mean size), and too low in 2. On the same structures the error was 0.26 eV (30%) in HSE06-D3(BJ), 0.28 eV (33%) in rev-vdW-DF2, 0.48 eV (56%) in RPBE. Of 5 differences over 0.3 eV between those cases, r²SCAN+rVV10 had the right sign in 3, and was off by 0.45 eV (55%) on average. One reference was measured in supercritical CO₂, and one is our slope through two measured rates. No barrier of a metal precursor, or on a nitride, was checked. As a rough test of energies, one molecule's ligand exchanges in r²SCAN+rVV10 released this share of a whole cycle's measured heat, which includes the film's condensation: 72% for Al₂O₃. RPBE has no dispersion term, so can put a state that dispersion binds, as it does a large adsorbed molecule, far too high. The methods' agreement is therefore also counted without it. A value “on a cluster” is a hybrid's on the slab, corrected to the named method on a cluster that is cut from it, and so isn't independent of that hybrid's."], "members": [{"member": "Al (monomer)", "r²SCAN+rVV10": 0.6, "CCSD(T) on a cluster": 0.83, "HSE06-D3(BJ)": 0.62, "rev-vdW-DF2": 0.52, "RPBE": 0.47, "ωB97M-V": 0.8}, {"member": "In", "r²SCAN+rVV10": 0.53, "CCSD(T) on a cluster": 0.69, "HSE06-D3(BJ)": 0.57, "rev-vdW-DF2": 0.46, "RPBE": 0.8, "ωB97M-V": 0.68}], "agreement": {"margin": 0.03, "all methods but CCSD(T) on a cluster and RPBE": {"on_each_member's_sign": {"agree": 2, "disagree": 0}, "on_each_pair's_order": {"agree": 1, "disagree": 0}}, "all methods": {"on_each_member's_sign": {"agree": 2, "disagree": 0}, "on_each_pair's_order": {"agree": 0, "disagree": 1}}, "HSE06-D3(BJ) against r²SCAN+rVV10": {"on_each_member's_sign": {"agree": 2, "disagree": 0}, "on_each_pair's_order": {"agree": 1, "disagree": 0}, "mean_difference": 0.03, "mean_absolute_difference_as_percent_of_the_mean_size": 5.3, "mean_absolute_difference_in_changes_between_members_as_percent_of_their_mean_size": 28.6}, "rev-vdW-DF2 against r²SCAN+rVV10": {"on_each_member's_sign": {"agree": 2, "disagree": 0}, "on_each_pair's_order": {"agree": 1, "disagree": 0}, "mean_difference": -0.075, "mean_absolute_difference_as_percent_of_the_mean_size": 13.3, "mean_absolute_difference_in_changes_between_members_as_percent_of_their_mean_size": 14.3}, "ωB97M-V against r²SCAN+rVV10": {"on_each_member's_sign": {"agree": 2, "disagree": 0}, "on_each_pair's_order": {"agree": 1, "disagree": 0}, "mean_difference": 0.175, "mean_absolute_difference_as_percent_of_the_mean_size": 31.0, "mean_absolute_difference_in_changes_between_members_as_percent_of_their_mean_size": 71.4}, "CCSD(T) on a cluster against r²SCAN+rVV10": {"on_each_member's_sign": {"agree": 2, "disagree": 0}, "on_each_pair's_order": {"agree": 1, "disagree": 0}, "mean_difference": 0.195, "mean_absolute_difference_as_percent_of_the_mean_size": 34.5, "mean_absolute_difference_in_changes_between_members_as_percent_of_their_mean_size": 100.0}, "RPBE against r²SCAN+rVV10": {"on_each_member's_sign": {"agree": 2, "disagree": 0}, "on_each_pair's_order": {"agree": 0, "disagree": 1}, "mean_difference": 0.07, "mean_absolute_difference_as_percent_of_the_mean_size": 35.4, "mean_absolute_difference_in_changes_between_members_as_percent_of_their_mean_size": 571.4}}}, {"quantity": "the saddle's energy from the gas, in eV", "methods_and_checks": ["Plane-wave PAW DFT on slabs in the DFT code, with no zero-point terms. A learned potential proposed the structures, r²SCAN+rVV10 converged them, and any other method is a single point on those. This sort of step missed our check against measurements. Against 4 measured apparent activation energies, of silanes with silica's OH and of water with Al–CH₃, with zero-point terms added, r²SCAN+rVV10 was off by 0.27 eV on average (31% of their mean size), and too low in 2. On the same structures the error was 0.26 eV (30%) in HSE06-D3(BJ), 0.28 eV (33%) in rev-vdW-DF2, 0.48 eV (56%) in RPBE. Of 5 differences over 0.3 eV between those cases, r²SCAN+rVV10 had the right sign in 3, and was off by 0.45 eV (55%) on average. One reference was measured in supercritical CO₂, and one is our slope through two measured rates. No barrier of a metal precursor, or on a nitride, was checked. As a rough test of energies, one molecule's ligand exchanges in r²SCAN+rVV10 released this share of a whole cycle's measured heat, which includes the film's condensation: 72% for Al₂O₃. RPBE has no dispersion term, so can put a state that dispersion binds, as it does a large adsorbed molecule, far too high. The methods' agreement is therefore also counted without it. A value “on a cluster” is a hybrid's on the slab, corrected to the named method on a cluster that is cut from it, and so isn't independent of that hybrid's."], "members": [{"member": "Al (monomer)", "r²SCAN+rVV10": -0.45, "CCSD(T) on a cluster": -0.16, "HSE06-D3(BJ)": -0.39, "rev-vdW-DF2": -0.32, "RPBE": 0.47, "ωB97M-V": -0.19}, {"member": "In", "r²SCAN+rVV10": -0.26, "CCSD(T) on a cluster": -0.04, "HSE06-D3(BJ)": -0.16, "rev-vdW-DF2": -0.1, "RPBE": 0.8, "ωB97M-V": -0.06}], "agreement": {"margin": 0.03, "all methods but CCSD(T) on a cluster and RPBE": {"on_each_member's_sign": {"agree": 2, "disagree": 0}, "on_each_pair's_order": {"agree": 1, "disagree": 0}}, "all methods": {"on_each_member's_sign": {"agree": 0, "disagree": 2}, "on_each_pair's_order": {"agree": 1, "disagree": 0}}, "HSE06-D3(BJ) against r²SCAN+rVV10": {"on_each_member's_sign": {"agree": 2, "disagree": 0}, "on_each_pair's_order": {"agree": 1, "disagree": 0}, "mean_difference": 0.08, "mean_absolute_difference_as_percent_of_the_mean_size": 22.5, "mean_absolute_difference_in_changes_between_members_as_percent_of_their_mean_size": 21.1}, "rev-vdW-DF2 against r²SCAN+rVV10": {"on_each_member's_sign": {"agree": 2, "disagree": 0}, "on_each_pair's_order": {"agree": 1, "disagree": 0}, "mean_difference": 0.145, "mean_absolute_difference_as_percent_of_the_mean_size": 40.8, "mean_absolute_difference_in_changes_between_members_as_percent_of_their_mean_size": 15.8}, "ωB97M-V against r²SCAN+rVV10": {"on_each_member's_sign": {"agree": 2, "disagree": 0}, "on_each_pair's_order": {"agree": 1, "disagree": 0}, "mean_difference": 0.23, "mean_absolute_difference_as_percent_of_the_mean_size": 64.8, "mean_absolute_difference_in_changes_between_members_as_percent_of_their_mean_size": 31.6}, "CCSD(T) on a cluster against r²SCAN+rVV10": {"on_each_member's_sign": {"agree": 2, "disagree": 0}, "on_each_pair's_order": {"agree": 1, "disagree": 0}, "mean_difference": 0.255, "mean_absolute_difference_as_percent_of_the_mean_size": 71.8, "mean_absolute_difference_in_changes_between_members_as_percent_of_their_mean_size": 36.8}, "RPBE against r²SCAN+rVV10": {"on_each_member's_sign": {"agree": 0, "disagree": 2}, "on_each_pair's_order": {"agree": 1, "disagree": 0}, "mean_difference": 0.99, "mean_absolute_difference_as_percent_of_the_mean_size": 278.9, "mean_absolute_difference_in_changes_between_members_as_percent_of_their_mean_size": 73.7}}}, {"quantity": "the adsorption energy, in eV", "methods_and_checks": ["Plane-wave PAW DFT on slabs in the DFT code, with no zero-point terms. A learned potential proposed the structures, r²SCAN+rVV10 converged them, and any other method is a single point on those. This sort of step missed our check against measurements. Against 4 measured apparent activation energies, of silanes with silica's OH and of water with Al–CH₃, with zero-point terms added, r²SCAN+rVV10 was off by 0.27 eV on average (31% of their mean size), and too low in 2. On the same structures the error was 0.26 eV (30%) in HSE06-D3(BJ), 0.28 eV (33%) in rev-vdW-DF2, 0.48 eV (56%) in RPBE. Of 5 differences over 0.3 eV between those cases, r²SCAN+rVV10 had the right sign in 3, and was off by 0.45 eV (55%) on average. One reference was measured in supercritical CO₂, and one is our slope through two measured rates. No barrier of a metal precursor, or on a nitride, was checked. As a rough test of energies, one molecule's ligand exchanges in r²SCAN+rVV10 released this share of a whole cycle's measured heat, which includes the film's condensation: 72% for Al₂O₃. RPBE has no dispersion term, so can put a state that dispersion binds, as it does a large adsorbed molecule, far too high. The methods' agreement is therefore also counted without it. A value “on a cluster” is a hybrid's on the slab, corrected to the named method on a cluster that is cut from it, and so isn't independent of that hybrid's."], "members": [{"member": "Al (monomer)", "r²SCAN+rVV10": -1.05, "CCSD(T) on a cluster": -1.0, "HSE06-D3(BJ)": -1.01, "rev-vdW-DF2": -0.83, "RPBE": 0.09, "ωB97M-V": -0.99}, {"member": "In", "r²SCAN+rVV10": -0.79, "CCSD(T) on a cluster": -0.72, "HSE06-D3(BJ)": -0.73, "rev-vdW-DF2": -0.57, "RPBE": 0.35, "ωB97M-V": -0.74}], "agreement": {"margin": 0.03, "all methods but CCSD(T) on a cluster and RPBE": {"on_each_member's_sign": {"agree": 2, "disagree": 0}, "on_each_pair's_order": {"agree": 1, "disagree": 0}}, "all methods": {"on_each_member's_sign": {"agree": 0, "disagree": 2}, "on_each_pair's_order": {"agree": 1, "disagree": 0}}, "HSE06-D3(BJ) against r²SCAN+rVV10": {"on_each_member's_sign": {"agree": 2, "disagree": 0}, "on_each_pair's_order": {"agree": 1, "disagree": 0}, "mean_difference": 0.05, "mean_absolute_difference_as_percent_of_the_mean_size": 5.4, "mean_absolute_difference_in_changes_between_members_as_percent_of_their_mean_size": 7.7}, "rev-vdW-DF2 against r²SCAN+rVV10": {"on_each_member's_sign": {"agree": 2, "disagree": 0}, "on_each_pair's_order": {"agree": 1, "disagree": 0}, "mean_difference": 0.22, "mean_absolute_difference_as_percent_of_the_mean_size": 23.9, "mean_absolute_difference_in_changes_between_members_as_percent_of_their_mean_size": 0.0}, "ωB97M-V against r²SCAN+rVV10": {"on_each_member's_sign": {"agree": 2, "disagree": 0}, "on_each_pair's_order": {"agree": 1, "disagree": 0}, "mean_difference": 0.055, "mean_absolute_difference_as_percent_of_the_mean_size": 6.0, "mean_absolute_difference_in_changes_between_members_as_percent_of_their_mean_size": 3.8}, "CCSD(T) on a cluster against r²SCAN+rVV10": {"on_each_member's_sign": {"agree": 2, "disagree": 0}, "on_each_pair's_order": {"agree": 1, "disagree": 0}, "mean_difference": 0.06, "mean_absolute_difference_as_percent_of_the_mean_size": 6.5, "mean_absolute_difference_in_changes_between_members_as_percent_of_their_mean_size": 7.7}, "RPBE against r²SCAN+rVV10": {"on_each_member's_sign": {"agree": 0, "disagree": 2}, "on_each_pair's_order": {"agree": 1, "disagree": 0}, "mean_difference": 1.14, "mean_absolute_difference_as_percent_of_the_mean_size": 123.9, "mean_absolute_difference_in_changes_between_members_as_percent_of_their_mean_size": 0.0}}}, {"quantity": "the reaction energy, in eV", "methods_and_checks": ["Plane-wave PAW DFT on slabs in the DFT code, with no zero-point terms. A learned potential proposed the structures, r²SCAN+rVV10 converged them, and any other method is a single point on those. This sort of step missed our check against measurements. Against 4 measured apparent activation energies, of silanes with silica's OH and of water with Al–CH₃, with zero-point terms added, r²SCAN+rVV10 was off by 0.27 eV on average (31% of their mean size), and too low in 2. On the same structures the error was 0.26 eV (30%) in HSE06-D3(BJ), 0.28 eV (33%) in rev-vdW-DF2, 0.48 eV (56%) in RPBE. Of 5 differences over 0.3 eV between those cases, r²SCAN+rVV10 had the right sign in 3, and was off by 0.45 eV (55%) on average. One reference was measured in supercritical CO₂, and one is our slope through two measured rates. No barrier of a metal precursor, or on a nitride, was checked. As a rough test of energies, one molecule's ligand exchanges in r²SCAN+rVV10 released this share of a whole cycle's measured heat, which includes the film's condensation: 72% for Al₂O₃. RPBE has no dispersion term, so can put a state that dispersion binds, as it does a large adsorbed molecule, far too high. The methods' agreement is therefore also counted without it. A value “on a cluster” is a hybrid's on the slab, corrected to the named method on a cluster that is cut from it, and so isn't independent of that hybrid's."], "members": [{"member": "Al (monomer)", "r²SCAN+rVV10": -2.87, "HSE06-D3(BJ)": -2.78, "rev-vdW-DF2": -2.64, "RPBE": -1.98, "ωB97M-V": -2.83}, {"member": "In", "r²SCAN+rVV10": -2.08, "CCSD(T) on a cluster": -2.01, "HSE06-D3(BJ)": -1.95, "rev-vdW-DF2": -1.88, "RPBE": -1.15, "ωB97M-V": -1.98}], "agreement": {"margin": 0.03, "all methods but RPBE and CCSD(T) on a cluster": {"on_each_member's_sign": {"agree": 2, "disagree": 0}, "on_each_pair's_order": {"agree": 1, "disagree": 0}}, "all methods": {"on_each_member's_sign": {"agree": 2, "disagree": 0}, "on_each_pair's_order": {"agree": 1, "disagree": 0}}, "HSE06-D3(BJ) against r²SCAN+rVV10": {"on_each_member's_sign": {"agree": 2, "disagree": 0}, "on_each_pair's_order": {"agree": 1, "disagree": 0}, "mean_difference": 0.11, "mean_absolute_difference_as_percent_of_the_mean_size": 4.4, "mean_absolute_difference_in_changes_between_members_as_percent_of_their_mean_size": 5.1}, "rev-vdW-DF2 against r²SCAN+rVV10": {"on_each_member's_sign": {"agree": 2, "disagree": 0}, "on_each_pair's_order": {"agree": 1, "disagree": 0}, "mean_difference": 0.215, "mean_absolute_difference_as_percent_of_the_mean_size": 8.7, "mean_absolute_difference_in_changes_between_members_as_percent_of_their_mean_size": 3.8}, "ωB97M-V against r²SCAN+rVV10": {"on_each_member's_sign": {"agree": 2, "disagree": 0}, "on_each_pair's_order": {"agree": 1, "disagree": 0}, "mean_difference": 0.07, "mean_absolute_difference_as_percent_of_the_mean_size": 2.8, "mean_absolute_difference_in_changes_between_members_as_percent_of_their_mean_size": 7.6}, "RPBE against r²SCAN+rVV10": {"on_each_member's_sign": {"agree": 2, "disagree": 0}, "on_each_pair's_order": {"agree": 1, "disagree": 0}, "mean_difference": 0.91, "mean_absolute_difference_as_percent_of_the_mean_size": 36.8, "mean_absolute_difference_in_changes_between_members_as_percent_of_their_mean_size": 5.1}}}]}